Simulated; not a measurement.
{"formula": "VSe2", "space_group": "P-3m1", "property": "orbital make-up of the electronic states", "method": {"name": "r²SCAN+rVV10, with Löwdin's projections of the states", "program": "our DFT code", "known_error": "In our tests on 61 crystals, our DFT code and VASP agreed within 0.05 eV on a centre and 1 point on a share nine times in ten, but another choice of orbitals often changes a share by 10 to 60% of itself, and typically moves a centre by 0.1 eV, or by 0.3 for an early metal's d and 0.7 for a metal's p."}, "notes": ["Our DFT code projects the states on free atoms' orbitals, made orthogonal by Löwdin's method, and our own script averages over energy, so counts and shares are approximate.", "A shell's centre is the mean energy of the middle 80% of its filled states, over all its element's atoms, and its marks are the means around their 10% and 90% points. Its count includes its share of the bonds, so a formally empty shell has one too.", "Energies are from the Fermi level, and states are counted down to −17 eV. A shell may have gaps between its marks, so its centre is a mean and needn't be a level. Weight in a distant band can pull a mark far out, and the centre too.", "Densities of states are of both spins, and are converged to about 5%, except beside narrow peaks and in dips. Those at the Fermi level are averaged over about 0.1 eV, so beside a steep edge they take in its tail.", "The rest of the states lies in shells that aren't named, such as most elements' outer s, or in no orbital, as between the atoms. Most metals' empty p shells aren't projected on, so their neighbours' counts and shares take in part of that weight.", "These states are calculated without spin–orbit coupling, which would split Se 4p.", "The remaining notes are on the crystal's structure and ground state.", "Without a U, r²SCAN+rVV10 can turn an insulating sulfide or selenide with moments into a metal, as r²SCAN did GaV₄S₈ in our tests, though most such metals had no gap in HSE06 either.", "r²SCAN+rVV10 can give a metal moments that are too large, or that the real one lacks, and can choose the wrong order."], "caution": "The crystal's structure or ground state is in some doubt; see the notes after the results.", "structure": {"cell": {"a": 3.407, "c": 6.127}, "sites": [["V", "1a", 0, 0, 0], ["Se", "2d", "1/3", "2/3", 0.2498]], "relaxed_in": "r²SCAN+rVV10", "starting_structure": "a calculated one from the Materials Project"}, "values": {"filled_shells": {"V 3d": {"electrons_per_atom": 3.8, "centre_eV": -2.49, "lower_mark_eV": -5.8, "upper_mark_eV": -0.5}, "Se 4p": {"electrons_per_atom": 4.4, "centre_eV": -3.26, "lower_mark_eV": -5.2, "upper_mark_eV": -1.3}}, "states_at_the_fermi_level_per_eV_per_atom": 0.45, "mean_states_per_eV_per_atom_in_ranges_from_the_fermi_level": {"−1.5 to 0 eV": 0.48, "−0.3 to 0 eV": 0.3, "0 to 0.3 eV": 0.77, "0 to 1.5 eV": 0.67}, "shares_at_the_fermi_level_percent": {"V 3d": 81, "Se 4p": 18, "the rest": 1}, "states_at_the_fermi_level_per_eV_per_atom_of_its_element": {"V 3d": 1.1, "Se 4p": 0.12}}, "ground_state": {"method": "r²SCAN+rVV10", "program": "our DFT code", "energy_above_hull_meV_per_atom": 11, "magnetic_order": "ferromagnetic", "kind_of_order_is_decided_in_this_method": false}, "notes_on_the_results": {"notes": ["Within 1.5 eV of the Fermi level the density of states, per eV and atom and averaged over about 0.1 eV, is highest (1.13) at +0.40 eV. It stays above half of that from +0.03 to +0.88 eV. Within 1.5 eV of the Fermi level it is lowest (0.24) at +1.40 eV.", "The remaining notes are on the crystal's structure and ground state.", "Another structure of this formula, one built by analogy with a form of TaSe₂, in space group R3m, lies 5 meV per atom below the crystal.", "The magnetic order is undecided, since the lowest states are too close to rank with confidence."]}, "run_times": {"this_property": ["Our DFT code, r²SCAN+rVV10 single point with density of states (3 atoms, 864 k-points, 5,324-point k-mesh for the density of states, spin-polarised): 14 s on 16 vCPUs (Intel Xeon)."]}}